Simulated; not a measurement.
{"formula": "AgPO3", "space_group": "P2_1/c", "property": "Bader charges", "method": {"name": "r²SCAN, with Bader's analysis of the density", "program": "our DFT code", "known_error": "In our tests on over 100 crystals, our DFT code's and VASP's mean charges of an element differed by 0.01 e in the median, and by about 0.3 e at most, in perchlorates, where our DFT code's match a calculation with all the electrons."}, "notes": ["Sites are numbered by element in the order of the structure's list, and are given only where an element's atoms differ by 0.05 e or more.", "A Bader charge is not an oxidation state: in a salt it's usually smaller, and in an alloy it also counts how the atoms share the space.", "Our own script averages the atoms' charges, and gives any maximum of the density on a bond between two like atoms of a non-metal or metalloid to those atoms.", "The remaining notes are on the crystal's structure and ground state.", "A crystal with this formula and space group has been made, but this one began from another, predicted structure, and needn't have the same arrangement of atoms.", "r²SCAN puts Cu's and Ag's filled d levels too high, so such a compound's gap is typically 0.8 to 1.5 eV too narrow, and can close."], "caution": "The crystal's structure or ground state is in some doubt; see the notes after the results.", "structure": {"cell": {"a": 5.825, "b": 4.278, "c": 11.272, "beta": 109.72}, "sites": [["Ag", "4e", 0.1685, 0.139, 0.4222], ["P", "4e", 0.3563, 0.6277, 0.6709], ["O", "4e", 0.1174, 0.4928, 0.6679], ["O", "4e", 0.4335, 0.6309, 0.2868], ["O", "4e", 0.3842, 0.7256, 0.0565]], "relaxed_in": "r²SCAN", "starting_structure": "a calculated one from the Alexandria database"}, "values": {"mean_charges_e": {"Ag": 0.73, "P": 3.85, "O": -1.53}, "charges_of_unlike_sites_e": {"O1": -1.48, "O2": -1.61, "O3": -1.49}, "mean_basin_volumes_Å3": {"Ag": 20.1, "P": 2.8, "O": 14.4}}, "ground_state": {"method": "r²SCAN", "program": "our DFT code", "energy_above_hull_meV_per_atom": 14, "magnetic_order": "none"}, "notes_on_the_results": {"notes": ["The remaining notes are on the crystal's structure and ground state.", "The crystal's relaxation moved far from the starting structure.", "The crystal lies 14 meV per atom above another structure of this formula, a measured one (COD 2229539) in space group P2_1/c too but with its atoms arranged differently."]}, "run_times": {"this_property": ["Our DFT code, r²SCAN single point with Bader charges (20 atoms, 150 k-points): 19 s on 16 vCPUs (AMD EPYC)."]}}